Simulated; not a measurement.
{"material": "amorphous Al₀.₈Ge₀.₂O₁.₆ on GaN", "family": "amorphous insulators on GaN and silicon carbide", "design": {"channel": "GaN", "host": "Al", "guest": "Ge", "share": 0.2, "nitrogen": 0}, "what": "one periodic stack of amorphous Al₀.₈Ge₀.₂O₁.₆ and GaN(0001), with two interfaces", "formula": "Al40Ga120Ge10H18N120O89", "method": "Quenched from the melt with the learned potential PET-MAD, and partly relaxed in r²SCAN with the channel's inner planes held. The barriers use this stack's line-up, HSE06 edges for the channel, and dielectric-dependent PBE0 edges for the vibrating glass. The channel is two mirrored halves, whose backs are capped with hydrogen and face each other across a gap.", "check_against_measurements": {"summary": "Barriers for holes were compared with 18 photoemission values from three groups, mostly of simple oxides on GaN. A change of insulator within one group's values was 0.63 eV off, against 1.03 eV for predicting no change, but among the metal oxides alone it was hardly better than predicting no change. Barriers for electrons failed the same check (1.6 eV off, no better than no change), and oxynitrides, the interface's own dipole and the other properties are unchecked.", "properties": {"barrier for holes": {"bar": "missed, with an error in a change of 0.63 eV, where 0.5 was allowed and predicting no change gives 1.03", "least_change_taken_as_resolved": "0.65 eV"}}, "failed": {"barrier for electrons": "an error in a change of 1.63 eV, against a bar of 0.50 and 1.60 for predicting no change"}}, "known_limit": "Against 12 measured cases on GaN and SiC, ten of this method's conduction edges were within about 0.8 eV, as often high as low. MgO's was about 3 eV too low, and that of an oxide of Al and Ti 1.5 eV too high. So a change in the barrier for electrons between insulators was no better than predicting none.", "caveats": ["By our own rule, a cell is partly crystallised if its cations' strongest Bragg peak is over half a perfect crystal's. Glassy ones have 0.15 to 0.4 of it, and some lie between.", "The hybrid's gaps of these glasses can miss those of real films by about 2 eV either way. Silica's is 9.9 eV against a measured 8.9 (Afanas'ev and Stesmans, 2000), and MgO's barriers on GaN are 2.3 eV for holes and 0.1 for electrons, against a measured 1.2 and 2.8 (Supardan and colleagues, 2019)."], "against_photoemission": "This very pair wasn't compared. In the check's Al₂O₃ on GaN, the insulator's conduction edge over the channel's valence edge is 0.13 eV above the median of 3 series of measurements (whose values span 0.8 eV), and the barrier for holes is within 0.1 eV of the median of 2 series of measurements (whose values span 0.8 eV). This design may miss by another amount.", "quench_ps": 13.8, "partly_crystallised": false, "strongest_bragg_peak_of_the_cations": 0.266, "barriers_ev": {"electrons": 2.469, "holes": 1.175}, "r2scan_gap_at_one_k_point_ev": 1.88, "largest_force_left_ev_angstrom": 0.057, "structure_from_learned_potential": {"lattice_angstrom": [[9.567, 5.524, 0.0], [-9.567, 5.524, 0.0], [0.0, 0.0, 47.745]], "sites_fractional": [["Ga", 0.0029, 0.4979, 0.5857], ["Ga", 0.1776, 0.8424, 0.5876], ["Ga", 0.0017, 0.9978, 0.587], ["Ga", 0.1769, 0.3371, 0.5853], ["Ga", 0.3384, 0.6679, 0.5904], ["Ga", 0.3379, 0.1685, 0.5848], ["Ga", 0.5052, 0.5028, 0.5857], ["Ga", 0.6699, 0.8346, 0.5889], ["Ga", 0.503, 0.0013, 0.5877], ["Ga", 0.6705, 0.3397, 0.5879], ["Ga", 0.8425, 0.6668, 0.5888], ["Ga", 0.8395, 0.165, 0.5864], ["N", 0.1718, 0.6698, 0.5763], ["N", 0.3392, 0.0031, 0.5725], ["N", 0.1681, 0.1653, 0.5741], ["N", 0.3395, 0.5065, 0.5733], ["N", 0.5015, 0.8327, 0.5751], ["N", 0.5049, 0.3355, 0.5728], ["N", 0.6763, 0.6694, 0.5754], ["N", 0.8368, 0.999, 0.5732], ["N", 0.6729, 0.1711, 0.5758], ["N", 0.8381, 0.5017, 0.5736], ["N", 0.0059, 0.8332, 0.5743], ["N", 0.0062, 0.333, 0.5731], ["Ga", 0.1684, 0.6676, 0.534], ["Ga", 0.334, 0.9999, 0.5325], ["Ga", 0.1662, 0.166, 0.5329], ["Ga", 0.3343, 0.5018, 0.5329], ["Ga", 0.4999, 0.8326, 0.534], ["Ga", 0.501, 0.3338, 0.5326], ["Ga", 0.6688, 0.6678, 0.5338], ["Ga", 0.8335, 0.9994, 0.533], ["Ga", 0.6673, 0.1674, 0.5338], ["Ga", 0.8334, 0.5004, 0.533], ["Ga", 0.0005, 0.8328, 0.5334], ["Ga", 0.0004, 0.3328, 0.5327], ["N", 0.0, 0.5, 0.5199], ["N", 0.1667, 0.8333, 0.5199], ["N", 0.0, 0.0, 0.5199], ["N", 0.1667, 0.3333, 0.5199], ["N", 0.3333, 0.6667, 0.5199], ["N", 0.3333, 0.1667, 0.5199], ["N", 0.5, 0.5, 0.5199], ["N", 0.6667, 0.8333, 0.5199], ["N", 0.5, 0.0, 0.5199], ["N", 0.6667, 0.3333, 0.5199], ["N", 0.8333, 0.6667, 0.5199], ["N", 0.8333, 0.1667, 0.5199], ["Ga", 0.0, 0.5, 0.4789], ["Ga", 0.1667, 0.8333, 0.4789], ["Ga", 0.0, 0.0, 0.4789], ["Ga", 0.1667, 0.3333, 0.4789], ["Ga", 0.3333, 0.6667, 0.4789], ["Ga", 0.3333, 0.1667, 0.4789], ["Ga", 0.5, 0.5, 0.4789], ["Ga", 0.6667, 0.8333, 0.4789], ["Ga", 0.5, 0.0, 0.4789], ["Ga", 0.6667, 0.3333, 0.4789], ["Ga", 0.8333, 0.6667, 0.4789], ["Ga", 0.8333, 0.1667, 0.4789], ["N", 0.1667, 0.6667, 0.4655], ["N", 0.3333, 1.0, 0.4655], ["N", 0.1667, 0.1667, 0.4655], ["N", 0.3333, 0.5, 0.4655], ["N", 0.5, 0.8333, 0.4655], ["N", 0.5, 0.3333, 0.4655], ["N", 0.6667, 0.6667, 0.4655], ["N", 0.8333, 1.0, 0.4655], ["N", 0.6667, 0.1667, 0.4655], ["N", 0.8333, 0.5, 0.4655], ["N", 0.0, 0.8333, 0.4655], ["N", 1.0, 0.3333, 0.4655], ["Ga", 0.1667, 0.6667, 0.4245], ["Ga", 0.3333, 1.0, 0.4245], ["Ga", 0.1667, 0.1667, 0.4245], ["Ga", 0.3333, 0.5, 0.4245], ["Ga", 0.5, 0.8333, 0.4245], ["Ga", 0.5, 0.3333, 0.4245], ["Ga", 0.6667, 0.6667, 0.4245], ["Ga", 0.8333, 1.0, 0.4245], ["Ga", 0.6667, 0.1667, 0.4245], ["Ga", 0.8333, 0.5, 0.4245], ["Ga", 0.0, 0.8333, 0.4245], ["Ga", 1.0, 0.3333, 0.4245], ["N", 0.0, 0.5, 0.4111], ["N", 0.1667, 0.8333, 0.4111], ["N", 0.0, 0.0, 0.4111], ["N", 0.1667, 0.3333, 0.4111], ["N", 0.3333, 0.6667, 0.4111], ["N", 0.3333, 0.1667, 0.4111], ["N", 0.5, 0.5, 0.4111], ["N", 0.6667, 0.8333, 0.4111], ["N", 0.5, 0.0, 0.4111], ["N", 0.6667, 0.3333, 0.4111], ["N", 0.8333, 0.6667, 0.4111], ["N", 0.8333, 0.1667, 0.4111], ["Ga", 0.0, 0.5, 0.3701], ["Ga", 0.1667, 0.8333, 0.3701], ["Ga", 0.0, 0.0, 0.3701], ["Ga", 0.1667, 0.3333, 0.3701], ["Ga", 0.3333, 0.6667, 0.3701], ["Ga", 0.3333, 0.1667, 0.3701], ["Ga", 0.5, 0.5, 0.3701], ["Ga", 0.6667, 0.8333, 0.3701], ["Ga", 0.5, 0.0, 0.3701], ["Ga", 0.6667, 0.3333, 0.3701], ["Ga", 0.8333, 0.6667, 0.3701], ["Ga", 0.8333, 0.1667, 0.3701], ["N", 0.1667, 0.6667, 0.3567], ["N", 0.3333, 1.0, 0.3567], ["N", 0.1667, 0.1667, 0.3567], ["N", 0.3333, 0.5, 0.3567], ["N", 0.5, 0.8333, 0.3567], ["N", 0.5, 0.3333, 0.3567], ["N", 0.6667, 0.6667, 0.3567], ["N", 0.8333, 1.0, 0.3567], ["N", 0.6667, 0.1667, 0.3567], ["N", 0.8333, 0.5, 0.3567], ["N", 0.0, 0.8333, 0.3567], ["N", 1.0, 0.3333, 0.3567], ["H", 0.3333, 1.0, 0.3353], ["H", 0.1667, 0.1667, 0.3353], ["H", 0.3333, 0.5, 0.3353], ["H", 0.5, 0.8333, 0.3353], ["H", 0.6667, 0.6667, 0.3353], ["H", 0.6667, 0.1667, 0.3353], ["H", 0.8333, 0.5, 0.3353], ["H", 0.0, 0.8333, 0.3353], ["H", 1.0, 0.3333, 0.3353], ["Ga", 0.9999, 0.5019, 0.0007], ["Ga", 0.1651, 0.8312, 0.0022], ["Ga", 0.9993, 0.0024, 0.002], ["Ga", 0.1675, 0.3335, 0.999], ["Ga", 0.3317, 0.6675, 0.9989], ["Ga", 0.3262, 0.1617, 0.0021], ["Ga", 0.5083, 0.4962, 0.0002], ["Ga", 0.665, 0.8427, 0.9993], ["Ga", 0.4992, 0.0033, 0.0013], ["Ga", 0.6626, 0.345, 0.0006], ["Ga", 0.8321, 0.6757, 0.9983], ["Ga", 0.8331, 0.1751, 0.0012], ["N", 0.1675, 0.6666, 0.0147], ["N", 0.3313, 0.9982, 0.0146], ["N", 0.164, 0.1663, 0.015], ["N", 0.3398, 0.5023, 0.0113], ["N", 0.498, 0.835, 0.0131], ["N", 0.4908, 0.3264, 0.0152], ["N", 0.6651, 0.6738, 0.0124], ["N", 0.8321, 0.0058, 0.0136], ["N", 0.6628, 0.1744, 0.0135], ["N", 0.8326, 0.5072, 0.0126], ["N", 0.9984, 0.8336, 0.0136], ["N", 0.0033, 0.3377, 0.0138], ["Ga", 0.1672, 0.6664, 0.0548], ["Ga", 0.3333, 0.9999, 0.055], ["Ga", 0.1665, 0.167, 0.055], ["Ga", 0.3341, 0.5002, 0.0533], ["Ga", 0.4995, 0.8329, 0.0542], ["Ga", 0.4988, 0.3323, 0.0554], ["Ga", 0.6666, 0.6678, 0.0539], ["Ga", 0.8331, 0.0008, 0.0545], ["Ga", 0.666, 0.1679, 0.0545], ["Ga", 0.8337, 0.5013, 0.054], ["Ga", 0.9995, 0.8328, 0.0546], ["Ga", 0.0012, 0.3341, 0.0544], ["N", 0.0, 0.5, 0.0678], ["N", 0.1667, 0.8333, 0.0678], ["N", 0.0, 0.0, 0.0678], ["N", 0.1667, 0.3333, 0.0678], ["N", 0.3333, 0.6667, 0.0678], ["N", 0.3333, 0.1667, 0.0678], ["N", 0.5, 0.5, 0.0678], ["N", 0.6667, 0.8333, 0.0678], ["N", 0.5, 0.0, 0.0678], ["N", 0.6667, 0.3333, 0.0678], ["N", 0.8333, 0.6667, 0.0678], ["N", 0.8333, 0.1667, 0.0678], ["Ga", 0.0, 0.5, 0.1088], ["Ga", 0.1667, 0.8333, 0.1088], ["Ga", 0.0, 0.0, 0.1088], ["Ga", 0.1667, 0.3333, 0.1088], ["Ga", 0.3333, 0.6667, 0.1088], ["Ga", 0.3333, 0.1667, 0.1088], ["Ga", 0.5, 0.5, 0.1088], ["Ga", 0.6667, 0.8333, 0.1088], ["Ga", 0.5, 0.0, 0.1088], ["Ga", 0.6667, 0.3333, 0.1088], ["Ga", 0.8333, 0.6667, 0.1088], ["Ga", 0.8333, 0.1667, 0.1088], ["N", 0.1667, 0.6667, 0.1222], ["N", 0.3333, 1.0, 0.1222], ["N", 0.1667, 0.1667, 0.1222], ["N", 0.3333, 0.5, 0.1222], ["N", 0.5, 0.8333, 0.1222], ["N", 0.5, 0.3333, 0.1222], ["N", 0.6667, 0.6667, 0.1222], ["N", 0.8333, 1.0, 0.1222], ["N", 0.6667, 0.1667, 0.1222], ["N", 0.8333, 0.5, 0.1222], ["N", 0.0, 0.8333, 0.1222], ["N", 1.0, 0.3333, 0.1222], ["Ga", 0.1667, 0.6667, 0.1632], ["Ga", 0.3333, 1.0, 0.1632], ["Ga", 0.1667, 0.1667, 0.1632], ["Ga", 0.3333, 0.5, 0.1632], ["Ga", 0.5, 0.8333, 0.1632], ["Ga", 0.5, 0.3333, 0.1632], ["Ga", 0.6667, 0.6667, 0.1632], ["Ga", 0.8333, 1.0, 0.1632], ["Ga", 0.6667, 0.1667, 0.1632], ["Ga", 0.8333, 0.5, 0.1632], ["Ga", 0.0, 0.8333, 0.1632], ["Ga", 1.0, 0.3333, 0.1632], ["N", 0.0, 0.5, 0.1766], ["N", 0.1667, 0.8333, 0.1766], ["N", 0.0, 0.0, 0.1766], ["N", 0.1667, 0.3333, 0.1766], ["N", 0.3333, 0.6667, 0.1766], ["N", 0.3333, 0.1667, 0.1766], ["N", 0.5, 0.5, 0.1766], ["N", 0.6667, 0.8333, 0.1766], ["N", 0.5, 0.0, 0.1766], ["N", 0.6667, 0.3333, 0.1766], ["N", 0.8333, 0.6667, 0.1766], ["N", 0.8333, 0.1667, 0.1766], ["Ga", 0.0, 0.5, 0.2176], ["Ga", 0.1667, 0.8333, 0.2176], ["Ga", 0.0, 0.0, 0.2176], ["Ga", 0.1667, 0.3333, 0.2176], ["Ga", 0.3333, 0.6667, 0.2176], ["Ga", 0.3333, 0.1667, 0.2176], ["Ga", 0.5, 0.5, 0.2176], ["Ga", 0.6667, 0.8333, 0.2176], ["Ga", 0.5, 0.0, 0.2176], ["Ga", 0.6667, 0.3333, 0.2176], ["Ga", 0.8333, 0.6667, 0.2176], ["Ga", 0.8333, 0.1667, 0.2176], ["N", 0.1667, 0.6667, 0.231], ["N", 0.3333, 1.0, 0.231], ["N", 0.1667, 0.1667, 0.231], ["N", 0.3333, 0.5, 0.231], ["N", 0.5, 0.8333, 0.231], ["N", 0.5, 0.3333, 0.231], ["N", 0.6667, 0.6667, 0.231], ["N", 0.8333, 1.0, 0.231], ["N", 0.6667, 0.1667, 0.231], ["N", 0.8333, 0.5, 0.231], ["N", 0.0, 0.8333, 0.231], ["N", 1.0, 0.3333, 0.231], ["H", 0.3333, 1.0, 0.2524], ["H", 0.1667, 0.1667, 0.2524], ["H", 0.3333, 0.5, 0.2524], ["H", 0.5, 0.8333, 0.2524], ["H", 0.6667, 0.6667, 0.2524], ["H", 0.6667, 0.1667, 0.2524], ["H", 0.8333, 0.5, 0.2524], ["H", 0.0, 0.8333, 0.2524], ["H", 1.0, 0.3333, 0.2524], ["Al", 0.3391, 0.47, 0.6446], ["O", 0.479, 0.4778, 0.6232], ["O", 0.9498, 0.8083, 0.8362], ["O", 0.8476, 0.6629, 0.7324], ["O", 0.637, 0.4917, 0.7684], ["O", 0.6918, 0.2484, 0.8556], ["O", 0.1595, 0.2537, 0.8138], ["O", 0.3154, 0.677, 0.9606], ["Al", 0.5327, 0.6871, 0.8311], ["O", 0.1076, 0.6531, 0.9139], ["Al", 0.9137, 0.1272, 0.8417], ["Ge", 0.6842, 0.5167, 0.7315], ["O", 0.0422, 0.5506, 0.8239], ["Ge", 0.8395, 0.2068, 0.9318], ["O", 0.1925, 0.895, 0.626], ["Al", 0.3254, 0.9919, 0.9484], ["O", 0.7383, 0.4389, 0.8235], ["O", 0.9526, 0.8922, 0.7773], ["O", 0.5135, 0.2122, 0.6618], ["O", 0.9038, 0.4967, 0.7746], ["O", 0.2697, 0.3855, 0.7303], ["O", 0.9011, 0.9418, 0.7232], ["Ge", 0.5916, 0.0804, 0.7787], ["Al", 0.4876, 0.9134, 0.706], ["O", 0.4868, 0.9818, 0.8673], ["Al", 0.0745, 0.5891, 0.7879], ["O", 0.6204, 0.4534, 0.9712], ["Ge", 0.3719, 0.0452, 0.6427], ["O", 0.3162, 0.8328, 0.7204], ["O", 0.2335, 0.036, 0.8664], ["Al", 0.1933, 0.1609, 0.8799], ["O", 0.4354, 0.2765, 0.815], ["Al", 0.8387, 0.9902, 0.6394], ["O", 0.5313, 0.6473, 0.8694], ["O", 0.6872, 0.7416, 0.8132], ["O", 0.6772, 0.3981, 0.6256], ["O", 0.4614, 0.8553, 0.6716], ["O", 0.0553, 0.3445, 0.6709], ["O", 0.948, 0.5183, 0.8705], ["O", 0.9028, 0.6651, 0.6276], ["Al", 0.0094, 0.9893, 0.6927], ["O", 0.1528, 0.1309, 0.7047], ["O", 0.4801, 0.9943, 0.9622], ["O", 0.574, 0.5509, 0.7119], ["O", 0.3592, 0.1816, 0.6232], ["O", 0.0354, 0.4388, 0.7248], ["O", 0.4082, 0.0231, 0.7684], ["O", 0.4353, 0.0632, 0.822], ["O", 0.2972, 0.1234, 0.9635], ["O", 0.3038, 0.0017, 0.6781], ["Al", 0.3175, 0.9415, 0.8796], ["Al", 0.2552, 0.2147, 0.733], ["O", 0.6296, 0.2498, 0.791], ["O", 0.8742, 0.0068, 0.6751], ["O", 0.5783, 0.5836, 0.9245], ["Al", 0.6542, 0.1051, 0.8784], ["O", 0.018, 0.1036, 0.8681], ["O", 0.0324, 0.8552, 0.6771], ["Al", 0.3429, 0.1073, 0.7947], ["O", 0.2428, 0.1456, 0.767], ["Ge", 0.8631, 0.8468, 0.8105], ["Al", 0.6007, 0.7203, 0.9026], ["Al", 0.497, 0.3412, 0.6418], ["O", 0.8639, 0.4447, 0.6756], ["O", 0.9629, 0.443, 0.6232], ["Ge", 0.7389, 0.4389, 0.7859], ["Al", 0.2563, 0.868, 0.7518], ["Al", 0.1314, 0.9082, 0.8397], ["O", 0.3408, 0.9631, 0.9145], ["O", 0.4768, 0.9964, 0.6251], ["O", 0.1805, 0.3536, 0.6241], ["O", 0.6861, 0.8604, 0.6259], ["Al", 0.6966, 0.2125, 0.7241], ["Al", 0.8368, 0.8987, 0.9446], ["Ge", 0.1628, 0.6691, 0.948], ["Al", 0.5771, 0.2502, 0.8277], ["O", 0.7177, 0.1353, 0.7539], ["O", 0.5327, 0.0922, 0.7107], ["Al", 0.8493, 0.4892, 0.6415], ["O", 0.1716, 0.1326, 0.9145], ["O", 0.1207, 0.8733, 0.7306], ["Al", 0.8721, 0.4107, 0.8406], ["Al", 0.5658, 0.9353, 0.9381], ["O", 0.0396, 0.2188, 0.7675], ["Al", 0.4815, 0.9347, 0.8305], ["O", 0.9308, 0.2822, 0.8267], ["O", 0.3429, 0.5552, 0.6781], ["O", 0.3279, 0.6313, 0.6294], ["O", 0.8158, 0.7253, 0.9595], ["O", 0.7752, 0.0509, 0.8675], ["Ge", 0.7032, 0.5613, 0.9409], ["Al", 0.178, 0.8357, 0.6957], ["Ge", 0.3208, 0.6949, 0.6647], ["O", 0.0002, 0.9991, 0.963], ["Al", 0.1572, 0.1516, 0.9489], ["O", 0.3046, 0.3287, 0.8654], ["O", 0.7931, 0.844, 0.9071], ["O", 0.1749, 0.017, 0.8104], ["Al", 0.0583, 0.321, 0.799], ["O", 0.432, 0.764, 0.8295], ["O", 0.6852, 0.8969, 0.9608], ["O", 0.884, 0.1584, 0.6246], ["O", 0.6241, 0.0026, 0.8065], ["O", 0.0106, 0.5359, 0.9634], ["O", 0.9193, 0.0295, 0.8134], ["Al", 0.4395, 0.1636, 0.695], ["Al", 0.0173, 0.3247, 0.6363], ["Al", 0.3502, 0.5126, 0.8647], ["O", 0.7049, 0.3712, 0.7254], ["O", 0.9749, 0.9574, 0.626], ["O", 0.18, 0.7592, 0.7793], ["O", 0.3971, 0.5126, 0.8275], ["O", 0.1834, 0.8328, 0.9628], ["O", 0.4175, 0.2743, 0.7171], ["Al", 0.1269, 0.6176, 0.857], ["O", 0.39, 0.3682, 0.6672], ["Al", 0.8776, 0.0136, 0.892], ["O", 0.8083, 0.2244, 0.966], ["Al", 0.9465, 0.8322, 0.7422], ["Ge", 0.9511, 0.3726, 0.6936], ["Al", 0.7951, 0.0094, 0.7089], ["Al", 0.4016, 0.4408, 0.7015], ["Al", 0.3281, 0.3351, 0.8274], ["O", 0.9259, 0.3424, 0.9098], ["O", 0.1393, 0.4743, 0.7787], ["O", 0.169, 0.301, 0.9625], ["Al", 0.0237, 0.8369, 0.6407], ["Al", 0.0841, 0.094, 0.7884], ["O", 0.1996, 0.8038, 0.8557], ["O", 0.524, 0.814, 0.9129], ["O", 0.8959, 0.0843, 0.9258], ["O", 0.8216, 0.1927, 0.7039], ["Al", 0.9392, 0.5068, 0.9073], ["O", 0.1685, 0.6997, 0.6729], ["O", 0.6655, 0.1004, 0.9165], ["O", 0.6273, 0.9061, 0.7185], ["O", 0.2193, 0.5448, 0.8705], ["Al", 0.1236, 0.3824, 0.7463], ["O", 0.7924, 0.5025, 0.9216]]}, "structure_after_r2scan": {"lattice_angstrom": [[9.567, 5.524, 0.0], [-9.567, 5.524, 0.0], [0.0, 0.0, 47.745]], "sites_fractional": [["Ga", 0.0009, 0.496, 0.5859], ["Ga", 0.1756, 0.8404, 0.5876], ["Ga", 0.9998, 0.9956, 0.5871], ["Ga", 0.1747, 0.3351, 0.5856], ["Ga", 0.336, 0.6655, 0.5905], ["Ga", 0.3362, 0.1664, 0.5848], ["Ga", 0.5031, 0.5008, 0.5859], ["Ga", 0.6679, 0.8327, 0.5889], ["Ga", 0.5011, 0.9993, 0.5877], ["Ga", 0.6685, 0.3378, 0.588], ["Ga", 0.8406, 0.6646, 0.5887], ["Ga", 0.8377, 0.1632, 0.5865], ["N", 0.1698, 0.6678, 0.5762], ["N", 0.3373, 0.0011, 0.5724], ["N", 0.1664, 0.1636, 0.5741], ["N", 0.3375, 0.5043, 0.5734], ["N", 0.4996, 0.8307, 0.5751], ["N", 0.5033, 0.3339, 0.5728], ["N", 0.6743, 0.6674, 0.5754], ["N", 0.8356, 0.9975, 0.5732], ["N", 0.6713, 0.1695, 0.5758], ["N", 0.8363, 0.4996, 0.5736], ["N", 0.0041, 0.8313, 0.5742], ["N", 0.0045, 0.3314, 0.5732], ["Ga", 0.1682, 0.6674, 0.5341], ["Ga", 0.3339, 0.9998, 0.5325], ["Ga", 0.166, 0.1659, 0.5331], ["Ga", 0.3341, 0.5016, 0.5331], ["Ga", 0.4997, 0.8324, 0.5341], ["Ga", 0.501, 0.3337, 0.5327], ["Ga", 0.6686, 0.6676, 0.534], ["Ga", 0.8334, 0.9993, 0.5331], ["Ga", 0.6671, 0.1673, 0.534], ["Ga", 0.8332, 0.5003, 0.5331], ["Ga", 0.0003, 0.8327, 0.5335], ["Ga", 0.0003, 0.3328, 0.5328], ["N", 0.0, 0.5, 0.5199], ["N", 0.1667, 0.8333, 0.5199], ["N", 0.0, 0.0, 0.5199], ["N", 0.1667, 0.3333, 0.5199], ["N", 0.3333, 0.6667, 0.5199], ["N", 0.3333, 0.1667, 0.5199], ["N", 0.5, 0.5, 0.5199], ["N", 0.6667, 0.8333, 0.5199], ["N", 0.5, 0.0, 0.5199], ["N", 0.6667, 0.3333, 0.5199], ["N", 0.8333, 0.6667, 0.5199], ["N", 0.8333, 0.1667, 0.5199], ["Ga", 0.0, 0.5, 0.4789], ["Ga", 0.1667, 0.8333, 0.4789], ["Ga", 0.0, 0.0, 0.4789], ["Ga", 0.1667, 0.3333, 0.4789], ["Ga", 0.3333, 0.6667, 0.4789], ["Ga", 0.3333, 0.1667, 0.4789], ["Ga", 0.5, 0.5, 0.4789], ["Ga", 0.6667, 0.8333, 0.4789], ["Ga", 0.5, 0.0, 0.4789], ["Ga", 0.6667, 0.3333, 0.4789], ["Ga", 0.8333, 0.6667, 0.4789], ["Ga", 0.8333, 0.1667, 0.4789], ["N", 0.1667, 0.6667, 0.4655], ["N", 0.3333, 1.0, 0.4655], ["N", 0.1667, 0.1667, 0.4655], ["N", 0.3333, 0.5, 0.4655], ["N", 0.5, 0.8333, 0.4655], ["N", 0.5, 0.3333, 0.4655], ["N", 0.6667, 0.6667, 0.4655], ["N", 0.8333, 1.0, 0.4655], ["N", 0.6667, 0.1667, 0.4655], ["N", 0.8333, 0.5, 0.4655], ["N", 0.0, 0.8333, 0.4655], ["N", 1.0, 0.3333, 0.4655], ["Ga", 0.1667, 0.6667, 0.4245], ["Ga", 0.3333, 1.0, 0.4245], ["Ga", 0.1667, 0.1667, 0.4245], ["Ga", 0.3333, 0.5, 0.4245], ["Ga", 0.5, 0.8333, 0.4245], ["Ga", 0.5, 0.3333, 0.4245], ["Ga", 0.6667, 0.6667, 0.4245], ["Ga", 0.8333, 1.0, 0.4245], ["Ga", 0.6667, 0.1667, 0.4245], ["Ga", 0.8333, 0.5, 0.4245], ["Ga", 0.0, 0.8333, 0.4245], ["Ga", 1.0, 0.3333, 0.4245], ["N", 0.0, 0.5, 0.4111], ["N", 0.1667, 0.8333, 0.4111], ["N", 0.0, 0.0, 0.4111], ["N", 0.1667, 0.3333, 0.4111], ["N", 0.3333, 0.6667, 0.4111], ["N", 0.3333, 0.1667, 0.4111], ["N", 0.5, 0.5, 0.4111], ["N", 0.6667, 0.8333, 0.4111], ["N", 0.5, 0.0, 0.4111], ["N", 0.6667, 0.3333, 0.4111], ["N", 0.8333, 0.6667, 0.4111], ["N", 0.8333, 0.1667, 0.4111], ["Ga", 0.0, 0.5, 0.3701], ["Ga", 0.1667, 0.8333, 0.3701], ["Ga", 0.0, 0.0, 0.3701], ["Ga", 0.1667, 0.3333, 0.3701], ["Ga", 0.3333, 0.6667, 0.3701], ["Ga", 0.3333, 0.1667, 0.3701], ["Ga", 0.5, 0.5, 0.3701], ["Ga", 0.6667, 0.8333, 0.3701], ["Ga", 0.5, 0.0, 0.3701], ["Ga", 0.6667, 0.3333, 0.3701], ["Ga", 0.8333, 0.6667, 0.3701], ["Ga", 0.8333, 0.1667, 0.3701], ["N", 0.1667, 0.6667, 0.3567], ["N", 0.3333, 1.0, 0.3567], ["N", 0.1667, 0.1667, 0.3567], ["N", 0.3333, 0.5, 0.3567], ["N", 0.5, 0.8333, 0.3567], ["N", 0.5, 0.3333, 0.3567], ["N", 0.6667, 0.6667, 0.3567], ["N", 0.8333, 1.0, 0.3567], ["N", 0.6667, 0.1667, 0.3567], ["N", 0.8333, 0.5, 0.3567], ["N", 0.0, 0.8333, 0.3567], ["N", 1.0, 0.3333, 0.3567], ["H", 0.3333, 1.0, 0.3353], ["H", 0.1667, 0.1667, 0.3353], ["H", 0.3333, 0.5, 0.3353], ["H", 0.5, 0.8333, 0.3353], ["H", 0.6667, 0.6667, 0.3353], ["H", 0.6667, 0.1667, 0.3353], ["H", 0.8333, 0.5, 0.3353], ["H", 0.0, 0.8333, 0.3353], ["H", 1.0, 0.3333, 0.3353], ["Ga", 0.9979, 0.5007, 0.0009], ["Ga", 0.1638, 0.8301, 0.0021], ["Ga", 0.998, 0.0014, 0.0017], ["Ga", 0.1661, 0.3323, 0.9988], ["Ga", 0.3297, 0.6658, 0.9987], ["Ga", 0.3254, 0.1608, 0.0019], ["Ga", 0.5074, 0.495, 0.0001], ["Ga", 0.6637, 0.8413, 0.9992], ["Ga", 0.4981, 0.002, 0.001], ["Ga", 0.6614, 0.3437, 0.0002], ["Ga", 0.8308, 0.6744, 0.9981], ["Ga", 0.8317, 0.174, 0.0009], ["N", 0.1662, 0.6658, 0.0147], ["N", 0.3304, 0.9972, 0.0145], ["N", 0.1631, 0.1652, 0.0149], ["N", 0.3386, 0.5011, 0.0112], ["N", 0.4966, 0.8338, 0.013], ["N", 0.4901, 0.3255, 0.0152], ["N", 0.6643, 0.6725, 0.0124], ["N", 0.831, 0.0048, 0.0135], ["N", 0.6615, 0.1731, 0.0134], ["N", 0.8308, 0.5063, 0.0128], ["N", 0.9974, 0.8328, 0.0135], ["N", 0.002, 0.3366, 0.0138], ["Ga", 0.1671, 0.6664, 0.0548], ["Ga", 0.3333, 0.9998, 0.0549], ["Ga", 0.1664, 0.1669, 0.0549], ["Ga", 0.3341, 0.5001, 0.0532], ["Ga", 0.4993, 0.8328, 0.054], ["Ga", 0.4987, 0.3321, 0.0553], ["Ga", 0.6665, 0.6678, 0.0538], ["Ga", 0.8329, 0.0008, 0.0544], ["Ga", 0.6658, 0.1678, 0.0543], ["Ga", 0.8333, 0.5012, 0.054], ["Ga", 0.9993, 0.8327, 0.0544], ["Ga", 0.001, 0.334, 0.0543], ["N", 0.0, 0.5, 0.0678], ["N", 0.1667, 0.8333, 0.0678], ["N", 0.0, 0.0, 0.0678], ["N", 0.1667, 0.3333, 0.0678], ["N", 0.3333, 0.6667, 0.0678], ["N", 0.3333, 0.1667, 0.0678], ["N", 0.5, 0.5, 0.0678], ["N", 0.6667, 0.8333, 0.0678], ["N", 0.5, 0.0, 0.0678], ["N", 0.6667, 0.3333, 0.0678], ["N", 0.8333, 0.6667, 0.0678], ["N", 0.8333, 0.1667, 0.0678], ["Ga", 0.0, 0.5, 0.1088], ["Ga", 0.1667, 0.8333, 0.1088], ["Ga", 0.0, 0.0, 0.1088], ["Ga", 0.1667, 0.3333, 0.1088], ["Ga", 0.3333, 0.6667, 0.1088], ["Ga", 0.3333, 0.1667, 0.1088], ["Ga", 0.5, 0.5, 0.1088], ["Ga", 0.6667, 0.8333, 0.1088], ["Ga", 0.5, 0.0, 0.1088], ["Ga", 0.6667, 0.3333, 0.1088], ["Ga", 0.8333, 0.6667, 0.1088], ["Ga", 0.8333, 0.1667, 0.1088], ["N", 0.1667, 0.6667, 0.1222], ["N", 0.3333, 1.0, 0.1222], ["N", 0.1667, 0.1667, 0.1222], ["N", 0.3333, 0.5, 0.1222], ["N", 0.5, 0.8333, 0.1222], ["N", 0.5, 0.3333, 0.1222], ["N", 0.6667, 0.6667, 0.1222], ["N", 0.8333, 1.0, 0.1222], ["N", 0.6667, 0.1667, 0.1222], ["N", 0.8333, 0.5, 0.1222], ["N", 0.0, 0.8333, 0.1222], ["N", 1.0, 0.3333, 0.1222], ["Ga", 0.1667, 0.6667, 0.1632], ["Ga", 0.3333, 1.0, 0.1632], ["Ga", 0.1667, 0.1667, 0.1632], ["Ga", 0.3333, 0.5, 0.1632], ["Ga", 0.5, 0.8333, 0.1632], ["Ga", 0.5, 0.3333, 0.1632], ["Ga", 0.6667, 0.6667, 0.1632], ["Ga", 0.8333, 1.0, 0.1632], ["Ga", 0.6667, 0.1667, 0.1632], ["Ga", 0.8333, 0.5, 0.1632], ["Ga", 0.0, 0.8333, 0.1632], ["Ga", 1.0, 0.3333, 0.1632], ["N", 0.0, 0.5, 0.1766], ["N", 0.1667, 0.8333, 0.1766], ["N", 0.0, 0.0, 0.1766], ["N", 0.1667, 0.3333, 0.1766], ["N", 0.3333, 0.6667, 0.1766], ["N", 0.3333, 0.1667, 0.1766], ["N", 0.5, 0.5, 0.1766], ["N", 0.6667, 0.8333, 0.1766], ["N", 0.5, 0.0, 0.1766], ["N", 0.6667, 0.3333, 0.1766], ["N", 0.8333, 0.6667, 0.1766], ["N", 0.8333, 0.1667, 0.1766], ["Ga", 0.0, 0.5, 0.2176], ["Ga", 0.1667, 0.8333, 0.2176], ["Ga", 0.0, 0.0, 0.2176], ["Ga", 0.1667, 0.3333, 0.2176], ["Ga", 0.3333, 0.6667, 0.2176], ["Ga", 0.3333, 0.1667, 0.2176], ["Ga", 0.5, 0.5, 0.2176], ["Ga", 0.6667, 0.8333, 0.2176], ["Ga", 0.5, 0.0, 0.2176], ["Ga", 0.6667, 0.3333, 0.2176], ["Ga", 0.8333, 0.6667, 0.2176], ["Ga", 0.8333, 0.1667, 0.2176], ["N", 0.1667, 0.6667, 0.231], ["N", 0.3333, 1.0, 0.231], ["N", 0.1667, 0.1667, 0.231], ["N", 0.3333, 0.5, 0.231], ["N", 0.5, 0.8333, 0.231], ["N", 0.5, 0.3333, 0.231], ["N", 0.6667, 0.6667, 0.231], ["N", 0.8333, 1.0, 0.231], ["N", 0.6667, 0.1667, 0.231], ["N", 0.8333, 0.5, 0.231], ["N", 0.0, 0.8333, 0.231], ["N", 1.0, 0.3333, 0.231], ["H", 0.3333, 1.0, 0.2524], ["H", 0.1667, 0.1667, 0.2524], ["H", 0.3333, 0.5, 0.2524], ["H", 0.5, 0.8333, 0.2524], ["H", 0.6667, 0.6667, 0.2524], ["H", 0.6667, 0.1667, 0.2524], ["H", 0.8333, 0.5, 0.2524], ["H", 0.0, 0.8333, 0.2524], ["H", 1.0, 0.3333, 0.2524], ["Al", 0.3345, 0.4653, 0.6448], ["O", 0.4738, 0.4727, 0.6233], ["O", 0.9412, 0.8002, 0.8362], ["O", 0.8425, 0.6552, 0.732], ["O", 0.6319, 0.485, 0.7683], ["O", 0.6844, 0.2405, 0.8555], ["O", 0.1525, 0.2458, 0.8138], ["O", 0.3097, 0.6716, 0.9605], ["Al", 0.5237, 0.6803, 0.8307], ["O", 0.1024, 0.6507, 0.9139], ["Al", 0.9058, 0.1196, 0.8415], ["Ge", 0.6794, 0.5086, 0.7315], ["O", 0.0341, 0.543, 0.8235], ["Ge", 0.8361, 0.2034, 0.9314], ["O", 0.1886, 0.8911, 0.6259], ["Al", 0.322, 0.9892, 0.9481], ["O", 0.7303, 0.4296, 0.8232], ["O", 0.9441, 0.8838, 0.7772], ["O", 0.5072, 0.2063, 0.6621], ["O", 0.8955, 0.4817, 0.7744], ["O", 0.2633, 0.378, 0.7304], ["O", 0.8921, 0.9328, 0.7232], ["Ge", 0.5815, 0.0695, 0.779], ["Al", 0.4784, 0.9047, 0.7056], ["O", 0.4787, 0.9738, 0.8674], ["Al", 0.066, 0.5789, 0.7875], ["O", 0.6176, 0.4509, 0.9708], ["Ge", 0.3677, 0.0402, 0.6428], ["O", 0.3069, 0.8239, 0.72], ["O", 0.2242, 0.0272, 0.8664], ["Al", 0.1862, 0.154, 0.8797], ["O", 0.4273, 0.2679, 0.815], ["Al", 0.8355, 0.9862, 0.6395], ["O", 0.5234, 0.6416, 0.8693], ["O", 0.6789, 0.7357, 0.8132], ["O", 0.6729, 0.3937, 0.6258], ["O", 0.4487, 0.8486, 0.6711], ["O", 0.0469, 0.3384, 0.6713], ["O", 0.9416, 0.5113, 0.8702], ["O", 0.8993, 0.6609, 0.6275], ["Al", 0.0019, 0.9817, 0.693], ["O", 0.1442, 0.124, 0.7048], ["O", 0.4767, 0.9911, 0.962], ["O", 0.5689, 0.5413, 0.7116], ["O", 0.3565, 0.1773, 0.6231], ["O", 0.0298, 0.4318, 0.7249], ["O", 0.3981, 0.012, 0.7685], ["O", 0.4275, 0.0548, 0.8219], ["O", 0.2947, 0.1211, 0.9634], ["O", 0.2953, 0.9948, 0.6779], ["Al", 0.3092, 0.9338, 0.8795], ["Al", 0.2467, 0.2062, 0.7332], ["O", 0.6195, 0.2399, 0.7905], ["O", 0.8688, 0.0014, 0.6752], ["O", 0.5729, 0.5792, 0.9244], ["Al", 0.6462, 0.0973, 0.8782], ["O", 0.0108, 0.0968, 0.8679], ["O", 0.025, 0.8486, 0.677], ["Al", 0.3344, 0.0984, 0.7948], ["O", 0.2355, 0.1372, 0.767], ["Ge", 0.855, 0.839, 0.8104], ["Al", 0.5946, 0.7151, 0.9023], ["Al", 0.4922, 0.3362, 0.6421], ["O", 0.8566, 0.4384, 0.6758], ["O", 0.9591, 0.4394, 0.6233], ["Ge", 0.7313, 0.4282, 0.7856], ["Al", 0.2468, 0.859, 0.7515], ["Al", 0.1224, 0.8996, 0.8397], ["O", 0.3351, 0.9586, 0.9143], ["O", 0.4746, 0.9948, 0.6249], ["O", 0.1756, 0.3492, 0.6243], ["O", 0.6832, 0.8569, 0.6258], ["Al", 0.6864, 0.2016, 0.7245], ["Al", 0.8336, 0.896, 0.9444], ["Ge", 0.1577, 0.6655, 0.948], ["Al", 0.5694, 0.2421, 0.8275], ["O", 0.7057, 0.121, 0.7539], ["O", 0.523, 0.0831, 0.7106], ["Al", 0.8452, 0.4853, 0.6418], ["O", 0.1659, 0.1282, 0.9143], ["O", 0.113, 0.8671, 0.7302], ["Al", 0.8644, 0.4029, 0.8404], ["Al", 0.5634, 0.9331, 0.9379], ["O", 0.0329, 0.2111, 0.7675], ["Al", 0.4731, 0.9267, 0.8306], ["O", 0.9242, 0.275, 0.8267], ["O", 0.336, 0.5495, 0.6779], ["O", 0.3208, 0.6256, 0.6293], ["O", 0.8124, 0.7226, 0.9594], ["O", 0.7676, 0.0431, 0.8675], ["Ge", 0.6995, 0.5588, 0.9406], ["Al", 0.1693, 0.8277, 0.6955], ["Ge", 0.3101, 0.6863, 0.6647], ["O", 0.997, 0.9971, 0.9629], ["Al", 0.1543, 0.1492, 0.9487], ["O", 0.2981, 0.3216, 0.8653], ["O", 0.788, 0.838, 0.9072], ["O", 0.1664, 0.008, 0.8104], ["Al", 0.0521, 0.3134, 0.799], ["O", 0.4217, 0.7559, 0.8292], ["O", 0.6826, 0.8947, 0.9608], ["O", 0.8803, 0.1546, 0.6246], ["O", 0.6174, 0.9962, 0.8071], ["O", 0.0061, 0.5336, 0.9637], ["O", 0.9125, 0.0218, 0.8134], ["Al", 0.4305, 0.1549, 0.6951], ["Al", 0.0126, 0.3207, 0.6367], ["Al", 0.3428, 0.5052, 0.8645], ["O", 0.6992, 0.3621, 0.7259], ["O", 0.9716, 0.9535, 0.6259], ["O", 0.1683, 0.7486, 0.7785], ["O", 0.3901, 0.5052, 0.8274], ["O", 0.1805, 0.8304, 0.9628], ["O", 0.4089, 0.2657, 0.7171], ["Al", 0.12, 0.6098, 0.8562], ["O", 0.3846, 0.3629, 0.6672], ["Al", 0.8711, 0.0069, 0.8916], ["O", 0.805, 0.2194, 0.9657], ["Al", 0.9386, 0.8241, 0.7423], ["Ge", 0.9423, 0.3653, 0.694], ["Al", 0.7871, 0.0014, 0.7086], ["Al", 0.3953, 0.4307, 0.7019], ["Al", 0.3214, 0.328, 0.8273], ["O", 0.9256, 0.3411, 0.9102], ["O", 0.1339, 0.4667, 0.7787], ["O", 0.1652, 0.2978, 0.9624], ["Al", 0.0198, 0.8326, 0.6407], ["Al", 0.077, 0.0861, 0.7886], ["O", 0.1915, 0.7958, 0.8557], ["O", 0.5209, 0.811, 0.9129], ["O", 0.8901, 0.0792, 0.9254], ["O", 0.8133, 0.1851, 0.7042], ["Al", 0.9352, 0.5036, 0.9069], ["O", 0.157, 0.6908, 0.6726], ["O", 0.6616, 0.0981, 0.9162], ["O", 0.6187, 0.8966, 0.7172], ["O", 0.2109, 0.5363, 0.87], ["Al", 0.1171, 0.3743, 0.7464], ["O", 0.7882, 0.4997, 0.9212]]}, "definitions": "The barrier for holes is the channel's valence edge less the insulator's, and that for electrons is the insulator's conduction edge less the channel's. By our own rule, the glass's valence edge passes over one filled level for every 20 anions, which in oxides usually puts it 0.2 to 0.7 eV under the highest, and with nitrogen can put it further. Its conduction edge passes over up to as many empty levels that are spread over fewer than ten atoms.", "run_times": ["r²SCAN and HSE06 on the channel's crystal (4 atoms): 11 s on 16 vCPUs (Intel Xeon).", "melt, quench and vibrations of the glass with PET-MAD, 6 runs (117 atoms): 2,836 to 7,201 s each on 4 vCPUs (AMD EPYC).", "r²SCAN relaxation of the glass in the DFT code, 6 runs (117 atoms): 116 to 403 s each on 16 vCPUs (AMD EPYC, Intel Xeon).", "levels of the glass in the DFT code, once with HSE06 and twice with dielectric-dependent PBE0, 6 runs (117 atoms): 180 to 620 s each on 16 vCPUs (AMD EPYC, Intel Xeon).", "melt and quench of the insulator on the channel with PET-MAD, 10 runs (307 atoms): 769 to 2,313 s each on 16 vCPUs (AMD EPYC, Intel Xeon).", "r²SCAN relaxation of the stack in the DFT code, 10 runs (397 atoms): 311 to 1,126 s each on 16 vCPUs (AMD EPYC, Intel Xeon)."]}